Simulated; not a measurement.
{"property": "how strain changes a point defect's energies", "host": "B20 CoSi", "formula": "CoSi", "defect": "Ru on a site of Co", "symbol": "Ru_Co", "method": "Plane-wave PAW DFT, in a supercell of 128 sites with 4×4×4 k-points, Methfessel–Paxton smearing of 0.2 eV and the defect's own symmetry, at 0 K and without vibrations, dispersion or spin–orbit coupling. It started on that site and was rattled and relaxed, and no other site was searched. PBEsol relaxed the atoms to 0.005 eV/Å without strain, and to 0.01 at each strain of the series. r²SCAN and RPBE each moved the atoms again, without strain. Each method has its own lattice and elastic constants, and its cutoff's middle is 390 eV in PBEsol, 570 eV in r²SCAN and 390 eV in RPBE. Each relaxed cell was searched for lower electronic states of that symmetry. A strained one starts from the unstrained structure and magnetic order, so another form may come lower under strain. Dipoles come from the stress less the perfect supercell's, averaged over the defect's own symmetry.", "known_error": "On about 4×4×4 k-points the main method (PBEsol, or RPBE in Fe, Co and Ni) missed 63 measured volumes of solutes and vacancies in elemental metals by just over 25% of their mean size on average, with every clear sign right, which narrowly fails a mark that was set beforehand. It was worst in iron and for both vacancies that were checked, whose contractions came out about twice the measured ones. No compound was checked. The series' departures from straight lines depend on the k-mesh, and are unsure.", "definitions": "Strain and stress are positive in tension. The conventional cell's a lies along x and its b in the plane of x and y, and tensors are listed as xx, yy, zz, yz, xz and xy. The elastic dipole is minus the formation energy's slope in the strain, with the atoms' chemical potentials fixed. The relaxation volume is that energy's slope in the pressure, where 1 Å³ is 6.24 meV/GPa. It's the crystal's change of volume at a fixed number of sites. An atom's listed neighbours are only its nearest, and may leave out bonds that are over about a tenth longer. Under biaxial strain the crystal is a film on the named plane with a free face, and under uniaxial stress a bar along the named direction with free sides, both by linear elasticity.", "notes": [], "host_crystal": {"space_group": "P2_13", "a_b_c_Å": {"PBEsol": [4.385, 4.385, 4.385], "r²SCAN": [4.382, 4.382, 4.382], "RPBE": [4.458, 4.458, 4.458]}, "volume_per_atom_Å3": {"PBEsol": 10.54, "r²SCAN": 10.52, "RPBE": 11.08}, "bulk_modulus_GPa": {"PBEsol": 241, "r²SCAN": 246, "RPBE": 208}, "elastic_constants_in_PBEsol_GPa": {"C11": 406, "C12": 159, "C44": 131}}, "structure_in_PBEsol": {"point_group_within_0.04_Å": "3", "in_words": "One Ru has 7 Si at 2.34 to 2.47 Å, and lies on a site of Co, which in the perfect crystal has 7 neighbours at a mean 2.35 Å.", "nearest_atoms_Å": ["Ru 0.00 0.00 0.00", "Si -1.35 -1.35 -1.35", "Si 0.09 0.91 -2.18", "Si 0.91 -2.18 0.09", "Si -2.18 0.09 0.91", "Si 2.30 0.06 0.90", "Si 0.06 0.90 2.30", "Si 0.90 2.30 0.06"]}, "change_in_the_cell's_moment_μB": {"PBEsol": 0.0, "r²SCAN": 2.1, "RPBE": 0.0}, "guest's_moment_μB": {"PBEsol": 0.0, "r²SCAN": 0.2, "RPBE": 0.0}, "Bader_charges_and_volumes_in_PBEsol": "Ru -1.15 e and 15.3 Å³; the perfect host's Co -0.54 e and 11.1 Å³; the perfect host's Si +0.54 e and 10.0 Å³", "elastic_dipole_eV": {"PBEsol": [8.4, 8.4, 8.4, 0.1, 0.1, 0.1], "r²SCAN": [10.5, 10.5, 10.5, 0.4, 0.4, 0.4], "RPBE": [7.4, 7.4, 7.4, 0.0, 0.0, 0.0]}, "relaxation_volume_Å3": {"PBEsol": 5.6, "r²SCAN": 6.8, "RPBE": 5.7}, "slopes_of_the_formation_energy": {"meV_per_%_of_biaxial_strain": {"(0 0 1)": {"PBEsol": -102, "r²SCAN": -129, "RPBE": -89}}, "meV_per_%_of_strain_under_uniaxial_stress": {"[1 0 0]": {"PBEsol": -37, "r²SCAN": -47, "RPBE": -32}}}, "agreement_of_the_methods": "Each of the defect's volumes and slopes has 3 methods. Of the 3 that aren't close to zero, they agree on every sign, and their range is a median 31% of the largest size.", "series_in_PBEsol": {"hydrostatic_pressure": {"volume_change_%": [-1.5, 0.0, 1.5], "pressure_GPa": [3.76, 0.0, -3.48], "defect": {"change_in_formation_energy_meV": [130, 0, -123], "mean_distance_from_Ru_to_its_7_nearest_Si_Å": [2.394, 2.405, 2.416]}}, "biaxial_strain_on_(0 0 1)": {"strain_%": [-2.0, -1.0, 0.0, 1.0, 2.0], "stress_GPa": [-9.63, -4.6, 0.0, 4.21, 8.05], "volume_change_per_unit_strain": 1.22, "defect": {"change_in_formation_energy_meV": [224, 107, 0, -98, -188], "mean_distance_from_Ru_to_its_7_nearest_Si_Å": [2.387, 2.396, 2.405, 2.414, 2.424]}}, "uniaxial_stress_along_[1 0 0]": {"strain_%": [-1.0, 0.0, 1.0], "stress_GPa": [-3.31, 0.0, 3.02], "volume_change_per_unit_strain": 0.44, "defect": {"change_in_formation_energy_meV": [38, 0, -35], "mean_distance_from_Ru_to_its_7_nearest_Si_Å": [2.402, 2.405, 2.409]}}}, "run_times": ["PBEsol relaxation, in the DFT code (128 atoms): 37 s on 32 vCPUs (AMD EPYC).", "PBEsol relaxation and search for lower states of the perfect supercell, in the DFT code (128 atoms): 75 s on 32 vCPUs (AMD EPYC).", "PBEsol relaxation and search for lower states, in the DFT code (128 atoms): 334 s on 32 vCPUs (AMD EPYC).", "PBEsol relaxations and searches for lower states under strain of the perfect supercell, in the DFT code, 3 runs (128 atoms): 165 to 366 s each on 32 vCPUs (AMD EPYC).", "PBEsol relaxations and searches for lower states under strain, in the DFT code, 3 runs (128 atoms): 752 to 1,842 s each on 32 vCPUs (AMD EPYC).", "r²SCAN relaxation and search for lower states of the perfect supercell, in the DFT code (128 atoms): 139 s on 32 vCPUs (AMD EPYC).", "r²SCAN relaxation and search for lower states, in the DFT code (128 atoms): 1,460 s on 32 vCPUs (AMD EPYC).", "RPBE relaxation and search for lower states of the perfect supercell, in the DFT code (128 atoms): 73 s on 32 vCPUs (AMD EPYC).", "RPBE relaxation and search for lower states, in the DFT code (128 atoms): 337 s on 32 vCPUs (AMD EPYC)."]}